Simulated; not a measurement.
{"formula": "La6PtTe5", "space_group": "C2/m", "property": "Bader charges", "method": {"name": "r²SCAN+rVV10, with Bader's analysis of the density", "program": "our DFT code", "known_error": "In our tests on over 100 crystals, our DFT code's and VASP's mean charges of an element differed by 0.01 e in the median, and by about 0.3 e at most, in perchlorates, where our DFT code's match a calculation with all the electrons."}, "notes": ["A Bader charge is not an oxidation state: in a salt it's usually smaller, and in an alloy it also counts how the atoms share the space.", "Our own script averages the atoms' charges, and gives any maximum of the density on a bond between two like atoms of a non-metal or metalloid to those atoms.", "Electrons between the atoms, as in an electride, count as an atom's unless the density has a maximum there.", "The values leave out spin–orbit coupling."], "structure": {"cell": {"a": 7.897, "b": 13.578, "c": 7.853, "beta": 109.68}, "sites": [["La", "4i", 0.2309, 0, 0.7563], ["La", "8j", 0.2303, 0.1543, 0.2316], ["Pt", "2a", 0, 0, 0], ["Te", "2d", 0, 0.5, 0.5], ["Te", "4g", 0, 0.3354, 0], ["Te", "4h", 0, 0.1788, 0.5]], "relaxed_in": "r²SCAN+rVV10", "starting_structure": "a calculated one from the Alexandria database"}, "values": {"mean_charges_e": {"La": 1.54, "Pt": -2.32, "Te": -1.39}, "mean_basin_volumes_Å3": {"La": 24.2, "Pt": 39.2, "Te": 42.4}}, "ground_state": {"method": "r²SCAN+rVV10", "program": "our DFT code", "energy_above_hull_meV_per_atom": 0, "magnetic_order": "none"}, "run_times": {"this_property": ["Our DFT code, r²SCAN+rVV10 single point with Bader charges (12 atoms, 294 k-points): 33 s on 16 vCPUs (AMD EPYC)."]}}